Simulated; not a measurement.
{"formula": "HgCdO2", "space_group": "C2/m", "property": "lattice thermal conductivity", "of": {"temperature_K": 300}, "method": {"name": "the phonons' Boltzmann equation with three-phonon, four-phonon and isotope scattering, and wave-like tunnelling between branches, on forces from r²SCAN", "program": "The DFT code, phono3py 4.13 and FourPhonon 1.3, with our own scripts for the force constants", "known_error": "In our test of r²SCAN near 300 K on 44 crystals that are bonded in three dimensions, it lay typically 13% above single crystals' measured values and 50% above polycrystals', and one in ten was off by a factor of 2."}, "notes": ["The crystal is taken as perfectly ordered, and any mixing of its elements on one kind of site, as in a solid solution, would usually lower the conductivity, and greatly if their masses differ widely.", "The conductivity is a mean over directions, for the perfect lattice as it is at 0 K, whether or not that survives to this temperature.", "The force constants were fitted to the forces in 192 randomly displaced supercells, with Born charges found by perturbation theory with r²SCAN.", "The strongest bonds set the cubic forces' share, which says little of a loosely held atom.", "The carriers' medians are weighted by the heat that each mode carries, and that of the free path needn't be the product of the other two. These medians follow whichever modes still carry the heat, so more scattering can raise them.", "The carriers' speed along a direction is only its part that way, and the figures that name no direction are of the mean.", "Branches are counted from the lowest at each wavevector.", "The phonons' mesh has 3,366 wavevectors, and a listed mode's share of the heat is that of all its equivalent wavevectors together. The modes nearest Γ also stand for the longer waves that the mesh misses, so their shares, and those of the lowest frequencies, depend on the mesh.", "Tunnelling between branches is in the conductivity, and is left out of the shares of the heat and of the medians. Tunnelling isn't calculated again for any figure in grains, with one isotope or without four-phonon scattering.", "The grains' walls are taken to scatter every phonon.", "Wavevectors q are in the reciprocal axes of the conventional cell.", "The values leave out spin–orbit coupling.", "The remaining notes are on the crystal's structure and ground state.", "The gap of an oxide of Zn, Cd, In or tetravalent Sn in r²SCAN is often half the real one."], "caution": "Some of these results are doubtful; see the notes after them.", "structure": {"cell": {"a": 6.043, "b": 3.476, "c": 6.297, "beta": 101.27}, "sites": [["Hg", "2a", 0, 0, 0], ["Cd", "2d", 0, 0.5, 0.5], ["O", "4i", 0.129, 0, 0.3139]], "relaxed_in": "r²SCAN", "starting_structure": "a calculated one from the Materials Project"}, "values": {"conductivity_W_per_m_K": 11, "conductivity_by_axis_W_per_m_K": {"a": 8.3, "b": 8.7, "c": 16}, "principal_conductivities_W_per_m_K": [7.9, 8.7, 17], "isotopically_pure_conductivity_W_per_m_K": 11, "conductivity_in_100_nm_grains_W_per_m_K": 6.6, "lattice_thermal_diffusivity_mm2_per_s": 5.1, "isochoric_heat_capacity_MJ_per_m3_K": 2.18, "heat_carriers": {"median_free_path_nm": 56, "median_speed_km_per_s": 2.2, "median_lifetime_ps": 27, "percent_of_heat_capacity_that_carries_half_the_heat": 2.1}, "heat_carriers_along_the_best_direction": {"median_speed_km_per_s": 2.3, "median_lifetime_ps": 30, "percent_of_heat_capacity_that_carries_half_the_heat": 0.68}, "heat_carriers_along_the_worst_direction": {"median_speed_km_per_s": 1.3, "median_lifetime_ps": 25, "percent_of_heat_capacity_that_carries_half_the_heat": 1.6}, "frequency_below_which_heat_is_carried_cm-1": {"50%": 40, "90%": 111}, "percent_of_heat_by_frequency_cm-1": {"0 to 20": 24, "20 to 40": 26, "40 to 60": 20, "60 to 80": 12, "80 to 100": 6, "100 to 120": 4, "120 to 140": 3, "140 to 160": 1, "over 160": 5}, "percent_of_heat_by_branch": {"1": 33, "2": 28, "3": 21, "4": 5, "5": 8, "6": 2, "7 to 12": 4}, "modes_that_carry_the_most_heat": [{"branch": 1, "at": "q = (1/11, 1/17, 0)", "equivalent_wavevectors": 4, "frequency_cm-1": 9, "speed_km_per_s": 3.7, "lifetime_ps": 160, "percent_of_heat": 2.4}, {"branch": 1, "at": "q = (2/11, 1/17, −1/9)", "equivalent_wavevectors": 4, "frequency_cm-1": 15, "speed_km_per_s": 4.1, "lifetime_ps": 120, "percent_of_heat": 1.8}, {"branch": 1, "at": "q = (2/11, 0, −1/9)", "equivalent_wavevectors": 2, "frequency_cm-1": 14, "speed_km_per_s": 4.5, "lifetime_ps": 150, "percent_of_heat": 1.4}, {"branch": 1, "at": "q = (1/11, 0, 0)", "equivalent_wavevectors": 2, "frequency_cm-1": 8, "speed_km_per_s": 3.9, "lifetime_ps": 160, "percent_of_heat": 1.4}, {"branch": 3, "at": "q = (0, 1/17, 0)", "equivalent_wavevectors": 2, "frequency_cm-1": 19, "speed_km_per_s": 3.2, "lifetime_ps": 200, "percent_of_heat": 1.3}, {"branch": 3, "at": "q = (1/11, 0, −1/9)", "equivalent_wavevectors": 2, "frequency_cm-1": 24, "speed_km_per_s": 5.0, "lifetime_ps": 80, "percent_of_heat": 1.3}, {"branch": 1, "at": "q = (2/11, 1/17, 0)", "equivalent_wavevectors": 4, "frequency_cm-1": 16, "speed_km_per_s": 3.6, "lifetime_ps": 97, "percent_of_heat": 1.1}, {"branch": 3, "at": "q = (1/11, 0, 0)", "equivalent_wavevectors": 2, "frequency_cm-1": 19, "speed_km_per_s": 3.8, "lifetime_ps": 120, "percent_of_heat": 1.0}], "heat_capacity_weighted_anharmonic_linewidth_percent_of_frequency": 3.0, "cubic_forces_at_classical_thermal_displacements_percent_of_harmonic": 19, "four_phonon_percent_of_heat_carrying_phonons_scattering": 8, "tunnelling_percent_of_conductivity": 1}, "ground_state": {"method": "r²SCAN", "program": "dft", "energy_above_hull_meV_per_atom": 0, "magnetic_order": "none"}, "notes_on_the_results": {"notes": ["The direction of the lowest principal value lies 12° from a.", "The conductivity would be 9% higher without four-phonon scattering, and 3% lower in the relaxation-time approximation.", "Our own correction for the longest sound waves, which phono3py's mesh samples poorly, gives 7% of the conductivity.", "In its harmonic spectrum, by frozen waves, a mode at Γ or on the zone's boundary is too soft, beside the calculation's noise, to be sure of its frequency or that it's real."]}, "run_times": {"this_property": ["Drawing of randomly displaced supercells: 1 s on 4 vCPUs (AMD EPYC).", "r²SCAN single point, 16 runs (32 atoms): from 8 s (18 k-points) to 27 s (24 k-points) on 16 vCPUs, summing to 4.6 min.", "r²SCAN single point, 180 runs: from 8 s (16 atoms, 3×3×3 k-mesh) to 68 s (32 atoms, 12 k-points) on 4 vCPUs, summing to 60 min.", "r²SCAN DFPT permittivity and Born charges with their ground state (4 atoms, 324 k-points, 400-point k-mesh for the field's response in a reduced basis): 1.9 min on 16 vCPUs (AMD EPYC).", "phono3py and FourPhonon, phonon Boltzmann transport with three-phonon scattering and randomly sampled four-phonon processes, after a fit of force constants to given forces (4 atoms, 3,366 three-phonon q-points): 4.9 min on 16 vCPUs (AMD EPYC).", "Together these used 7.0 vCPU-hours."]}}